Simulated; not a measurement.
{"formula": "SrAgSF", "space_group": "P4/nmm", "property": "point defect", "of": {"defect": "Yb on Ag's site"}, "method": {"name": "r²SCAN supercell at one k-point, searched from several starting structures in PBEsol, corrected for its size, and set against HSE06's band edges", "program": "VASP 6.6.1, with our DFT code for the band edges and the permittivity, and pydefect 0.10.1 for the correction", "known_error": "Levels of a 4f shell weren't checked against measurement, but in r²SCAN Eu's lay 1.1 and 2.9 eV nearer the valence band, in two crystals, than an empirical model of spectra puts them; formation energies were 0.5 eV off for Schottky and Frenkel pairs, nearly all in halides, and a like calculation of neutral oxygen vacancies was 0.8 eV off."}, "notes": ["Charges from +2 to −1 were calculated, in a supercell of 64 atoms whose images lie 11.5 Å apart. There, at one mean-value k-point, away from Γ, VASP relaxed 13 defect structures with PBEsol, and then, with r²SCAN, the best at each charge that the defect held. A relaxation stops, often at its first step in the second functional, once it is predicted to gain under 4 meV more in the first or 8 meV in the second, and that gain is counted. One that runs out of steps may have up to 50 meV left. The size correction (after Kumagai and Oba) uses a static permittivity of 11 to 26 by axis.", "Only the nearest neighbours are listed, so longer bonds may be left out.", "The remaining notes are on the crystal's structure and ground state.", "r²SCAN puts Cu's and Ag's filled d levels too high, so such a compound's gap is typically 0.6 to 1.1 eV too narrow, and can close."], "caution": "Some of these results are doubtful; see the notes after them.", "structure": {"origin_choice": 2, "cell": {"a": 4.066, "c": 9.117}, "sites": [["Ag", "2a", 0.75, 0.25, 0], ["Sr", "2c", 0.25, 0.25, 0.345], ["S", "2c", 0.25, 0.25, 0.8067], ["F", "2b", 0.75, 0.25, 0.5]], "relaxed_in": "r²SCAN", "starting_structure": "a calculated one from the Materials Project"}, "values": {"stable_charges": null, "transition_levels": null, "formation_energy_with_fermi_level_at_valence_band_top_eV": null, "formation_energy_with_fermi_level_in_mid_gap_eV": null}, "ground_state": {"method": "r²SCAN", "program": "our DFT code", "energy_above_hull_meV_per_atom": 0, "magnetic_order": "none"}, "notes_on_the_results": {"notes": ["The perfect crystal gains by a distortion that a defect or a carrier set off in another calculation, so it is probably unstable at 0 K, and these numbers are for the undistorted form.", "The band edges are HSE06's, by our DFT code, 2.3 eV apart. Aligned by the mean electrostatic potential, HSE06's valence-band top lies 0.47 eV below r²SCAN's, and its conduction-band bottom 0.16 eV above r²SCAN's, whose gap is 1.69 eV with the supercell's settings. Unless it is said below, a deep level stays put while those edges move, so its depth changes by that edge's shift.", "The defect's levels aren't settled, since at a charge of +2, 0 and −1 a run didn't finish or didn't settle.", "The study goes on without counting those runs of the defect, so none of the numbers below is settled. That leaves no calculated state at a charge of +2, 0 and −1, though one there may be stable. It may lie far lower, so any formation energy below may be far too high, and any charge beyond those that were calculated is a guess. As the Fermi level rises through the gap, the defect's charge goes from +1 to 0. (+1/0) isn't settled: at a charge of 0, a state that holds its electron may be missing. It isn't known whether the defect can turn negative.", "At a charge of +1, it has 4 S at 2.61 Å and 4 Ag at 3.00 Å, where Ag had 4 S at 2.69 Å and 4 Ag at 2.88 Å.", "Formation energy, not settled: 1.43 eV with the Fermi level in mid-gap (0.27 eV at the valence-band top and 2.58 eV or less at the conduction-band bottom), under the conditions of growth that favour the defect most, with chemical potentials, counted from the elements at 0 K, of −4.53 eV for Yb and 0.00 eV for Ag, in equilibrium with elemental Ag, solid SrF₂ from the Materials Project, solid SrS from the Materials Project and solid Yb₈S₁₁ (structure by analogy).", "At a charge of +2, +1, 0 and −1 at least one starting structure didn't settle, or rearranged the whole cell, and is left out. Where Yb has a partly filled d or f shell, its levels are less sure, since r²SCAN misplaces such a shell. Spin–orbit coupling is left out, though it is strong in the f shell of Yb. At a charge of −1 the extra electrons spread widely from each of the search's usual starting structures that settled in PBEsol, whose conduction band lies too low. So four distorted starting structures were relaxed again at a k-point where that band lies 0.44 eV higher. None gave a settled structure with those electrons localised in the gap. A DX centre isn't ruled out.", "These further numbers aren't settled. With a calculated band mass of 0.39 free-electron masses, a hydrogen-like model would bind the electron at a charge of 0 by roughly 0.014 eV.", "Another form of this crystal is 3 meV per atom lower, so this one may be unstable to a distortion that this supercell can't hold."]}, "run_times": {"this_property": ["Our DFT code, r²SCAN single point (8 atoms, 64 k-points): 5 s on 4 vCPUs (AMD EPYC).", "Our DFT code, HSE06 single point (8 atoms, 64 k-points): 16 s on 16 vCPUs (AMD EPYC).", "Our DFT code, r²SCAN single point with band energies (8 atoms, 128 k-points, bands at 4 k-points): 7 s on 4 vCPUs (AMD EPYC).", "Our DFT code, r²SCAN DFPT Γ-point phonons, permittivity and Born charges with their ground state (8 atoms, 100 k-points, further k-points of its own for the field's response): 27 s on 16 vCPUs (AMD EPYC).", "Our DFT code, r²SCAN DFPT Γ-point phonons with their ground state (8 atoms, 384 k-points): 41 s on 16 vCPUs (AMD EPYC).", "pydefect, finite-size charge corrections, 5 runs: 2 to 3 s each on 4 vCPUs, summing to 11 s.", "Its runs, timed or not, include those on the perfect crystal, and any on an element, but not those behind its hull of competing phases."]}}